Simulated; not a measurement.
{"formula": "LaAlO3", "space_group": "I4/mcm", "property": "vacancy", "of": {"defect": "La vacancy", "charge": 0}, "method": {"name": "r²SCAN supercell, relaxed in a fixed cell", "program": "dft", "known_error": "In 25 pure metals the vacancy's energy was 0.3 eV from the measured one on average and up to 1.1 eV off, and five vacancies other than O's in compounds with a gap were 0.2 to 1.1 eV too low; no alloy or metallic compound was checked, and of magnetic compounds only two oxides, whose O vacancies were 0.3 and 0.9 eV too high."}, "notes": ["It is in a supercell of 80 atoms that repeats every 10.7 Å.", "In the compound the chemical potential of La is at most its element's, and wherever it is lower, the vacancy costs less by as much.", "Only the neutral defect was calculated, though in a crystal with a gap a charged one may cost less.", "The remaining notes are on the crystal's structure and ground state.", "A measured crystal that otherwise matches it is reported with a distortion to a lower symmetry, which the calculated one lacks.", "The gap in r²SCAN is typically 20 to 30% too narrow, by our tests."], "caution": "Some of these results are doubtful; see the notes after them.", "structure": {"cell": {"a": 5.353, "c": 7.608}, "sites": [["La", "4b", 0, 0.5, 0.25], ["Al", "4c", 0, 0, 0], ["O", "4a", 0, 0, 0.25], ["O", "8h", 0.225, 0.725, 0]], "relaxed_in": "r²SCAN", "starting_structure": "a calculated one from the Materials Project"}, "values": {"formation_energy_with_its_atom_put_in_its_element_eV": 13.43, "the_same_with_no_atom_moved_eV": 14.87, "element_as": "double hcp La (space group P6_3/mmc)", "change_of_net_moment_muB": null}, "ground_state": {"method": "r²SCAN", "program": "dft", "energy_above_hull_meV_per_atom": 0, "magnetic_order": "none"}, "notes_on_the_results": {"notes": ["The energy with no atom moved is rough, since it adds the gain by relaxing as found on the relaxation's coarser k-points.", "Relaxing moves the nearest atoms: 12 O by between 0.04 Å inwards and 0.22 Å outwards.", "It has no moment in this cell, where both spins share an odd number of electrons equally, though a lone vacancy would have at least one unpaired. The crystal's gap in r²SCAN is 4.06 eV, and the vacancy leaves 3.0 holes in the valence band or near it. Electrons or holes crowd the band of so small a cell, and an estimate of that, 0.07 eV, has been taken off the energy.", "Many real oxides, nitrides and halides trap a hole on one or two anions beside a cation's vacancy, and a functional without exact exchange tends to spread it. So such a vacancy's empty levels may lie much deeper in the gap, and nothing here shows that it is a shallow acceptor.", "The final run's finer k-points raised the vacancy's energy by 0.09 eV, which is included. One La lies 7.6 Å away, about as far as the supercell reaches, yet its bond to one O, which is 5.8 Å from the defect, goes from 2.82 to 2.69 Å. So the distortion may be that of the defect and its copies together, and a lone one's may differ. A learned potential (PET-OMat) gave DFT its first guess, and found no other low minimum by pushing the atoms around this vacancy. Seven further starting structures for DFT had a new bond between two of the vacancy's anions, or one anion moved into the empty site. Those gave no clearly lower form. Also relaxed: the same site from a starting structure with bonded anions, 0.88 eV higher (its largest move is O's 1.11 Å and its shortest new contact is O–O at 1.51 Å); the same site from a starting structure with bonded anions, 1.68 eV higher (its largest move is O's 1.08 Å and its shortest new contact is O–O at 1.34 Å)."]}, "run_times": {"this_property": ["The learned potential PET-OMat, relaxations of a supercell with a vacancy (79 atoms, 1 defect position): 1.8 min on 16 vCPUs (AMD EPYC).", "r²SCAN relaxation in a fixed cell, 10 runs (2×2×2 k-mesh): from 13 s (80 atoms, 5 steps) to 75 s (79 atoms, 14 steps) on 16 vCPUs (AMD EPYC), summing to 7.2 min.", "r²SCAN single point, 17 runs (79 atoms): from 13 s (16 k-points) to 61 s (2×2×2 k-mesh, spin-polarised) on 16 vCPUs (AMD EPYC), summing to 11 min.", "r²SCAN single point, 3 runs: from 5 s (10 atoms, 128 k-points) to 32 s (79 atoms, 2×2×2 k-mesh) on 4 vCPUs (AMD EPYC), summing to 42 s.", "Together these used 5.3 vCPU-hours.", "Its runs, timed or not, include those on the perfect crystal, but not any shared ones behind its element's energy."]}}